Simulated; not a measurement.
{"formula": "ThB4O8", "space_group": "C2/c", "property": "shifts of the vibrations at Γ with pressure", "method": {"name": "harmonic modes at Γ, from force constants by perturbation theory in r²SCAN, in cells with 2% less and more volume, with the shape and atoms relaxed", "program": "The DFT code, with our own scripts for the modes and their slopes", "known_error": "In our tests on 14 insulators without moments, half of 62 measured slopes, all under 10 cm⁻¹ per GPa, were met within 0.4, and nine in ten within 1.1."}, "notes": ["A Grüneisen parameter is −d ln ν/d ln V, and a slope is that times the frequency over the bulk modulus, both at zero pressure and 0 K.", "In our tests, two codes' Grüneisen parameters differed by up to 0.15 for lines above 170 cm⁻¹, and mostly by up to 0.4 for those from 90 to 150, and none under 90 was compared. For a line near 90 cm⁻¹ that pressure softens fast, they were −5.9 and −4.4.", "Polar modes are taken at their transverse frequencies.", "The cell's angles change too, so the axes' changes needn't add up to the volume's.", "The vibrations are calculated without spin–orbit coupling, which can shift them with such heavy atoms.", "The remaining notes are on the crystal's structure and ground state.", "The gap in r²SCAN is typically 20 to 30% too narrow, by our tests."], "values": {"highest_mode_slope_cm-1_per_GPa": 3.9, "highest_mode_gruneisen_parameter": 0.55, "least_gruneisen_parameter_of_modes_from_50_cm-1": 0.23, "modes": [{"frequency_cm-1": 82, "symmetry": "Ag", "allowed_in": "Raman", "gruneisen_parameter": 0.9, "slope_cm-1_per_GPa": 0.4, "kinetic_energy_and_motion": "Th 99%"}, {"frequency_cm-1": 95, "symmetry": "Bg", "allowed_in": "Raman", "gruneisen_parameter": 0.5, "slope_cm-1_per_GPa": 0.3, "kinetic_energy_and_motion": "Th 91%"}, {"frequency_cm-1": 123, "symmetry": "Au", "allowed_in": "infrared", "gruneisen_parameter": 0.4, "slope_cm-1_per_GPa": 0.3, "kinetic_energy_and_motion": "O 46%, Th 40%"}, {"frequency_cm-1": 131, "symmetry": "Bu", "allowed_in": "infrared", "gruneisen_parameter": 1.7, "slope_cm-1_per_GPa": 1.4, "kinetic_energy_and_motion": "O 44%, Th 41%"}, {"frequency_cm-1": 146, "symmetry": "Bg", "allowed_in": "Raman", "gruneisen_parameter": 0.6, "slope_cm-1_per_GPa": 0.5, "kinetic_energy_and_motion": "Th 80%, O 17%"}, {"frequency_cm-1": 193, "symmetry": "Bg", "allowed_in": "Raman", "gruneisen_parameter": 0.89, "slope_cm-1_per_GPa": 1.0, "kinetic_energy_and_motion": "O 86%"}, {"frequency_cm-1": 211, "symmetry": "Ag", "allowed_in": "Raman", "gruneisen_parameter": 0.81, "slope_cm-1_per_GPa": 1.0, "kinetic_energy_and_motion": "O 84%, B 16%"}, {"frequency_cm-1": 211, "symmetry": "Bu", "allowed_in": "infrared", "gruneisen_parameter": 1.51, "slope_cm-1_per_GPa": 1.9, "kinetic_energy_and_motion": "O 52%, Th 39%"}, {"frequency_cm-1": 217, "symmetry": "Au", "allowed_in": "infrared", "gruneisen_parameter": 0.31, "slope_cm-1_per_GPa": 0.4, "kinetic_energy_and_motion": "O 95%"}, {"frequency_cm-1": 228, "symmetry": "Bg", "allowed_in": "Raman", "gruneisen_parameter": 1.73, "slope_cm-1_per_GPa": 2.4, "kinetic_energy_and_motion": "O 73%, Th 16%"}, {"frequency_cm-1": 236, "symmetry": "Ag", "allowed_in": "Raman", "gruneisen_parameter": 0.85, "slope_cm-1_per_GPa": 1.2, "kinetic_energy_and_motion": "O 80%, B 20%"}, {"frequency_cm-1": 252, "symmetry": "Bu", "allowed_in": "infrared", "gruneisen_parameter": 1.11, "slope_cm-1_per_GPa": 1.7, "kinetic_energy_and_motion": "O 89%"}, {"frequency_cm-1": 301, "symmetry": "Bg", "allowed_in": "Raman", "gruneisen_parameter": 0.76, "slope_cm-1_per_GPa": 1.4, "kinetic_energy_and_motion": "O 83%"}, {"frequency_cm-1": 330, "symmetry": "Au", "allowed_in": "infrared", "gruneisen_parameter": 0.35, "slope_cm-1_per_GPa": 0.7, "kinetic_energy_and_motion": "O 95%"}, {"frequency_cm-1": 334, "symmetry": "Bg", "allowed_in": "Raman", "gruneisen_parameter": 0.95, "slope_cm-1_per_GPa": 1.9, "kinetic_energy_and_motion": "O 87%"}, {"frequency_cm-1": 338, "symmetry": "Ag", "allowed_in": "Raman", "gruneisen_parameter": 0.83, "slope_cm-1_per_GPa": 1.7, "kinetic_energy_and_motion": "O 96%"}, {"frequency_cm-1": 351, "symmetry": "Bu", "allowed_in": "infrared", "gruneisen_parameter": 0.73, "slope_cm-1_per_GPa": 1.6, "kinetic_energy_and_motion": "O 98%"}, {"frequency_cm-1": 367, "symmetry": "Ag", "allowed_in": "Raman", "gruneisen_parameter": 0.49, "slope_cm-1_per_GPa": 1.1, "kinetic_energy_and_motion": "O 86%"}, {"frequency_cm-1": 377, "symmetry": "Au", "allowed_in": "infrared", "gruneisen_parameter": 0.95, "slope_cm-1_per_GPa": 2.1, "kinetic_energy_and_motion": "O 85%"}, {"frequency_cm-1": 400, "symmetry": "Ag", "allowed_in": "Raman", "gruneisen_parameter": 0.89, "slope_cm-1_per_GPa": 2.1, "kinetic_energy_and_motion": "O 91%"}, {"frequency_cm-1": 405, "symmetry": "Au", "allowed_in": "infrared", "gruneisen_parameter": 1.03, "slope_cm-1_per_GPa": 2.5, "kinetic_energy_and_motion": "O 90%"}, {"frequency_cm-1": 405, "symmetry": "Bu", "allowed_in": "infrared", "gruneisen_parameter": 0.29, "slope_cm-1_per_GPa": 0.7, "kinetic_energy_and_motion": "O 94%"}, {"frequency_cm-1": 410, "symmetry": "Bu", "allowed_in": "infrared", "gruneisen_parameter": 0.68, "slope_cm-1_per_GPa": 1.7, "kinetic_energy_and_motion": "O 93%"}, {"frequency_cm-1": 416, "symmetry": "Bg", "allowed_in": "Raman", "gruneisen_parameter": 0.95, "slope_cm-1_per_GPa": 2.4, "kinetic_energy_and_motion": "O 88%"}, {"frequency_cm-1": 426, "symmetry": "Ag", "allowed_in": "Raman", "gruneisen_parameter": 0.85, "slope_cm-1_per_GPa": 2.2, "kinetic_energy_and_motion": "O 85%"}, {"frequency_cm-1": 470, "symmetry": "Au", "allowed_in": "infrared", "gruneisen_parameter": 0.44, "slope_cm-1_per_GPa": 1.2, "kinetic_energy_and_motion": "O 93%"}, {"frequency_cm-1": 473, "symmetry": "Bg", "allowed_in": "Raman", "gruneisen_parameter": 0.81, "slope_cm-1_per_GPa": 2.3, "kinetic_energy_and_motion": "O 76%, B 24%"}, {"frequency_cm-1": 486, "symmetry": "Bu", "allowed_in": "infrared", "gruneisen_parameter": 0.69, "slope_cm-1_per_GPa": 2.0, "kinetic_energy_and_motion": "O 93%"}, {"frequency_cm-1": 524, "symmetry": "Ag", "allowed_in": "Raman", "gruneisen_parameter": 0.69, "slope_cm-1_per_GPa": 2.2, "kinetic_energy_and_motion": "O 89%"}, {"frequency_cm-1": 528, "symmetry": "Au", "allowed_in": "infrared", "gruneisen_parameter": 0.34, "slope_cm-1_per_GPa": 1.1, "kinetic_energy_and_motion": "O 79%, B 21%"}, {"frequency_cm-1": 537, "symmetry": "Bg", "allowed_in": "Raman", "gruneisen_parameter": 0.41, "slope_cm-1_per_GPa": 1.3, "kinetic_energy_and_motion": "O 95%"}, {"frequency_cm-1": 549, "symmetry": "Ag", "allowed_in": "Raman", "gruneisen_parameter": 0.63, "slope_cm-1_per_GPa": 2.1, "kinetic_energy_and_motion": "O 81%, B 19%"}, {"frequency_cm-1": 550, "symmetry": "Au", "allowed_in": "infrared", "gruneisen_parameter": 0.31, "slope_cm-1_per_GPa": 1.0, "kinetic_energy_and_motion": "O 79%, B 21%"}, {"frequency_cm-1": 569, "symmetry": "Bg", "allowed_in": "Raman", "gruneisen_parameter": 0.23, "slope_cm-1_per_GPa": 0.8, "kinetic_energy_and_motion": "O 75%, B 25%"}, {"frequency_cm-1": 579, "symmetry": "Bg", "allowed_in": "Raman", "gruneisen_parameter": 0.69, "slope_cm-1_per_GPa": 2.4, "kinetic_energy_and_motion": "O 82%, B 18%"}, {"frequency_cm-1": 613, "symmetry": "Au", "allowed_in": "infrared", "gruneisen_parameter": 0.54, "slope_cm-1_per_GPa": 2.0, "kinetic_energy_and_motion": "O 85%, B 15%"}, {"frequency_cm-1": 641, "symmetry": "Bu", "allowed_in": "infrared", "gruneisen_parameter": 0.68, "slope_cm-1_per_GPa": 2.6, "kinetic_energy_and_motion": "O 85%"}, {"frequency_cm-1": 655, "symmetry": "Ag", "allowed_in": "Raman", "gruneisen_parameter": 0.45, "slope_cm-1_per_GPa": 1.8, "kinetic_energy_and_motion": "O 70%, B 30%"}, {"frequency_cm-1": 664, "symmetry": "Bu", "allowed_in": "infrared", "gruneisen_parameter": 0.52, "slope_cm-1_per_GPa": 2.1, "kinetic_energy_and_motion": "O 64%, B 36%"}, {"frequency_cm-1": 693, "symmetry": "Ag", "allowed_in": "Raman", "gruneisen_parameter": 0.36, "slope_cm-1_per_GPa": 1.5, "kinetic_energy_and_motion": "O 76%, B 24%"}, {"frequency_cm-1": 699, "symmetry": "Bu", "allowed_in": "infrared", "gruneisen_parameter": 0.62, "slope_cm-1_per_GPa": 2.6, "kinetic_energy_and_motion": "O 54%, B 46%"}, {"frequency_cm-1": 722, "symmetry": "Bg", "allowed_in": "Raman", "gruneisen_parameter": 0.77, "slope_cm-1_per_GPa": 3.4, "kinetic_energy_and_motion": "B 55%, O 45%"}, {"frequency_cm-1": 740, "symmetry": "Au", "allowed_in": "infrared", "gruneisen_parameter": 0.73, "slope_cm-1_per_GPa": 3.2, "kinetic_energy_and_motion": "O 68%, B 32%"}, {"frequency_cm-1": 745, "symmetry": "Ag", "allowed_in": "Raman", "gruneisen_parameter": 0.72, "slope_cm-1_per_GPa": 3.2, "kinetic_energy_and_motion": "B 67%, O 33%"}, {"frequency_cm-1": 745, "symmetry": "Au", "allowed_in": "infrared", "gruneisen_parameter": 0.7, "slope_cm-1_per_GPa": 3.1, "kinetic_energy_and_motion": "B 62%, O 38%"}, {"frequency_cm-1": 782, "symmetry": "Bu", "allowed_in": "infrared", "gruneisen_parameter": 0.91, "slope_cm-1_per_GPa": 4.3, "kinetic_energy_and_motion": "O 58%, B 42%"}, {"frequency_cm-1": 806, "symmetry": "Ag", "allowed_in": "Raman", "gruneisen_parameter": 1.77, "slope_cm-1_per_GPa": 8.6, "kinetic_energy_and_motion": "O 53%, B 47%; stretches B–O"}, {"frequency_cm-1": 822, "symmetry": "Bu", "allowed_in": "infrared", "gruneisen_parameter": 1.44, "slope_cm-1_per_GPa": 7.1, "kinetic_energy_and_motion": "O 92%; stretches B–O"}, {"frequency_cm-1": 824, "symmetry": "Bg", "allowed_in": "Raman", "gruneisen_parameter": 0.66, "slope_cm-1_per_GPa": 3.3, "kinetic_energy_and_motion": "O 84%, B 16%"}, {"frequency_cm-1": 829, "symmetry": "Au", "allowed_in": "infrared", "gruneisen_parameter": 1.7, "slope_cm-1_per_GPa": 8.5, "kinetic_energy_and_motion": "B 54%, O 46%; stretches B–O"}, {"frequency_cm-1": 831, "symmetry": "Bg", "allowed_in": "Raman", "gruneisen_parameter": 1.69, "slope_cm-1_per_GPa": 8.4, "kinetic_energy_and_motion": "O 64%, B 36%; stretches B–O"}, {"frequency_cm-1": 845, "symmetry": "Au", "allowed_in": "infrared", "gruneisen_parameter": 0.75, "slope_cm-1_per_GPa": 3.8, "kinetic_energy_and_motion": "O 79%, B 21%; stretches B–O"}, {"frequency_cm-1": 874, "symmetry": "Ag", "allowed_in": "Raman", "gruneisen_parameter": 1.16, "slope_cm-1_per_GPa": 6.1, "kinetic_energy_and_motion": "O 81%, B 19%; stretches B–O"}, {"frequency_cm-1": 900, "symmetry": "Bg", "allowed_in": "Raman", "gruneisen_parameter": 0.82, "slope_cm-1_per_GPa": 4.5, "kinetic_energy_and_motion": "O 61%, B 39%; stretches B–O"}, {"frequency_cm-1": 913, "symmetry": "Au", "allowed_in": "infrared", "gruneisen_parameter": 0.95, "slope_cm-1_per_GPa": 5.2, "kinetic_energy_and_motion": "O 63%, B 37%; stretches B–O"}, {"frequency_cm-1": 914, "symmetry": "Bu", "allowed_in": "infrared", "gruneisen_parameter": 0.76, "slope_cm-1_per_GPa": 4.2, "kinetic_energy_and_motion": "B 69%, O 30%; stretches B–O"}, {"frequency_cm-1": 956, "symmetry": "Bg", "allowed_in": "Raman", "gruneisen_parameter": 0.85, "slope_cm-1_per_GPa": 4.9, "kinetic_energy_and_motion": "O 51%, B 49%; stretches B–O"}, {"frequency_cm-1": 966, "symmetry": "Bu", "allowed_in": "infrared", "gruneisen_parameter": 0.88, "slope_cm-1_per_GPa": 5.1, "kinetic_energy_and_motion": "B 88%; stretches B–O"}, {"frequency_cm-1": 968, "symmetry": "Ag", "allowed_in": "Raman", "gruneisen_parameter": 0.6, "slope_cm-1_per_GPa": 3.5, "kinetic_energy_and_motion": "B 79%, O 21%; stretches B–O"}, {"frequency_cm-1": 976, "symmetry": "Au", "allowed_in": "infrared", "gruneisen_parameter": 0.67, "slope_cm-1_per_GPa": 4.0, "kinetic_energy_and_motion": "B 75%, O 25%; stretches B–O"}, {"frequency_cm-1": 984, "symmetry": "Ag", "allowed_in": "Raman", "gruneisen_parameter": 0.75, "slope_cm-1_per_GPa": 4.4, "kinetic_energy_and_motion": "O 60%, B 40%; stretches B–O"}, {"frequency_cm-1": 1001, "symmetry": "Bg", "allowed_in": "Raman", "gruneisen_parameter": 0.66, "slope_cm-1_per_GPa": 4.0, "kinetic_energy_and_motion": "B 66%, O 34%; stretches B–O"}, {"frequency_cm-1": 1004, "symmetry": "Bu", "allowed_in": "infrared", "gruneisen_parameter": 0.91, "slope_cm-1_per_GPa": 5.5, "kinetic_energy_and_motion": "B 52%, O 48%; stretches B–O"}, {"frequency_cm-1": 1011, "symmetry": "Ag", "allowed_in": "Raman", "gruneisen_parameter": 0.8, "slope_cm-1_per_GPa": 4.9, "kinetic_energy_and_motion": "O 53%, B 47%; stretches B–O"}, {"frequency_cm-1": 1033, "symmetry": "Ag", "allowed_in": "Raman", "gruneisen_parameter": 0.63, "slope_cm-1_per_GPa": 3.9, "kinetic_energy_and_motion": "B 76%, O 24%; stretches B–O"}, {"frequency_cm-1": 1036, "symmetry": "Au", "allowed_in": "infrared", "gruneisen_parameter": 0.62, "slope_cm-1_per_GPa": 3.8, "kinetic_energy_and_motion": "B 86%; stretches B–O"}, {"frequency_cm-1": 1040, "symmetry": "Bu", "allowed_in": "infrared", "gruneisen_parameter": 0.7, "slope_cm-1_per_GPa": 4.4, "kinetic_energy_and_motion": "O 82%, B 18%; stretches B–O"}, {"frequency_cm-1": 1064, "symmetry": "Bg", "allowed_in": "Raman", "gruneisen_parameter": 0.67, "slope_cm-1_per_GPa": 4.3, "kinetic_energy_and_motion": "B 88%; stretches B–O"}, {"frequency_cm-1": 1076, "symmetry": "Bu", "allowed_in": "infrared", "gruneisen_parameter": 0.51, "slope_cm-1_per_GPa": 3.3, "kinetic_energy_and_motion": "B 88%; stretches B–O"}, {"frequency_cm-1": 1114, "symmetry": "Bu", "allowed_in": "infrared", "gruneisen_parameter": 0.52, "slope_cm-1_per_GPa": 3.5, "kinetic_energy_and_motion": "B 64%, O 35%; stretches B–O"}, {"frequency_cm-1": 1118, "symmetry": "Bg", "allowed_in": "Raman", "gruneisen_parameter": 0.6, "slope_cm-1_per_GPa": 4.1, "kinetic_energy_and_motion": "B 56%, O 44%; stretches B–O"}, {"frequency_cm-1": 1130, "symmetry": "Au", "allowed_in": "infrared", "gruneisen_parameter": 0.61, "slope_cm-1_per_GPa": 4.1, "kinetic_energy_and_motion": "B 56%, O 44%; stretches B–O"}, {"frequency_cm-1": 1181, "symmetry": "Ag", "allowed_in": "Raman", "gruneisen_parameter": 0.57, "slope_cm-1_per_GPa": 4.0, "kinetic_energy_and_motion": "B 65%, O 35%; stretches B–O"}, {"frequency_cm-1": 1189, "symmetry": "Au", "allowed_in": "infrared", "gruneisen_parameter": 0.61, "slope_cm-1_per_GPa": 4.4, "kinetic_energy_and_motion": "B 55%, O 45%; stretches B–O"}, {"frequency_cm-1": 1192, "symmetry": "Bg", "allowed_in": "Raman", "gruneisen_parameter": 0.55, "slope_cm-1_per_GPa": 3.9, "kinetic_energy_and_motion": "B 64%, O 36%; stretches B–O"}], "bulk_modulus_GPa": 166, "percent_change_of_axes_for_1_percent_of_volume": {"a": 0.24, "b": 0.35, "c": 0.41}}, "structure": {"cell": {"a": 16.124, "b": 4.202, "c": 7.317, "beta": 114.66}, "sites": [["Th", "4e", 0, 0.1904, 0.25], ["B", "8f", 0.1413, 0.3104, 0.9924], ["B", "8f", 0.196, 0.1977, 0.7046], ["O", "8f", 0.0523, 0.237, 0.9873], ["O", "8f", 0.133, 0.1973, 0.798], ["O", "8f", 0.1572, 0.3504, 0.5109], ["O", "8f", 0.2161, 0.1444, 0.1676]], "relaxed_in": "r²SCAN", "starting_structure": "a calculated one from the Materials Project"}, "ground_state": {"method": "r²SCAN", "program": "dft", "energy_above_hull_meV_per_atom": 0, "magnetic_order": "none"}, "notes_on_the_results": {"notes": ["A separate calculation of its harmonic spectrum, by frozen waves, found no imaginary mode at its own wavevectors."]}, "run_times": {"this_property": ["r²SCAN relaxation in a fixed cell, 7 runs (26 atoms, 160 k-points): from 12 s (2 steps) to 28 s (5 steps) on 16 vCPUs (AMD EPYC), summing to 2.6 min.", "r²SCAN DFPT Γ-point phonons with their ground state, 3 runs (26 atoms, 48 k-points): 39 to 60 s each on 16 vCPUs (Intel Xeon), summing to 2.5 min.", "Together these used 82 vCPU-minutes."]}}